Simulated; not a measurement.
{"formula": "AlP3O9", "space_group": "Cc", "property": "band gap under pressure", "method": {"name": "r²SCAN, from cells of slightly less and more volume with the shape and atoms relaxed, at 0 K", "program": "dft", "known_error": "In our tests of r²SCAN on nine mostly stiff crystals without moments, the gap's dE/d ln V was on average 1.0 eV from the measured one and its dE/dP 7 meV per GPa, though a soft crystal's error per GPa can be many times that."}, "notes": ["The remaining notes are on the crystal's structure and ground state.", "The gap in r²SCAN is typically 20 to 30% too narrow, by our tests."], "caution": "Some of these results are doubtful; see the notes after them.", "structure": {"cell": {"a": 12.892, "b": 18.735, "c": 9.248, "beta": 126.73}, "sites": [["Al", "4a", 0, 0.0795, 0], ["Al", "4a", 0.0022, 0.4117, 0.004], ["Al", "4a", 0.4812, 0.2552, 0.9687], ["P", "4a", 0.1234, 0.196, 0.3023], ["P", "4a", 0.1254, 0.1359, 0.8094], ["P", "4a", 0.1415, 0.4723, 0.8372], ["P", "4a", 0.2259, 0.3509, 0.7123], ["P", "4a", 0.2511, 0.318, 0.2539], ["P", "4a", 0.2647, 0.0157, 0.7721], ["P", "4a", 0.3521, 0.1371, 0.6578], ["P", "4a", 0.3562, 0.1988, 0.1568], ["P", "4a", 0.3694, 0.4686, 0.6824], ["O", "4a", 0.0119, 0.2121, 0.3057], ["O", "4a", 0.0243, 0.1094, 0.8266], ["O", "4a", 0.045, 0.4638, 0.8745], ["O", "4a", 0.0826, 0.171, 0.6379], ["O", "4a", 0.0917, 0.162, 0.1346], ["O", "4a", 0.1198, 0.4694, 0.2133], ["O", "4a", 0.1276, 0.3034, 0.5641], ["O", "4a", 0.1321, 0.3438, 0.0798], ["O", "4a", 0.1523, 0.0234, 0.1179], ["O", "4a", 0.1517, 0.3984, 0.7646], ["O", "4a", 0.213, 0.264, 0.3488], ["O", "4a", 0.2174, 0.1454, 0.467], ["O", "4a", 0.2179, 0.1889, 0.9703], ["O", "4a", 0.2223, 0.0728, 0.8537], ["O", "4a", 0.2699, 0.4048, 0.6249], ["O", "4a", 0.2819, 0.4764, 0.0237], ["O", "4a", 0.3321, 0.0593, 0.7029], ["O", "4a", 0.3347, 0.2731, 0.2146], ["O", "4a", 0.3406, 0.3182, 0.8782], ["O", "4a", 0.3416, 0.3714, 0.3898], ["O", "4a", 0.3652, 0.1879, 0.7912], ["O", "4a", 0.3684, 0.0256, 0.4318], ["O", "4a", 0.383, 0.1433, 0.2895], ["O", "4a", 0.4063, 0.4992, 0.8558], ["O", "4a", 0.4558, 0.2111, 0.1267], ["O", "4a", 0.4583, 0.1373, 0.6376], ["O", "4a", 0.4784, 0.4473, 0.6771]], "relaxed_in": "r²SCAN", "starting_structure": "a measured one from the Crystallography Open Database"}, "values": {"gap_slope_with_pressure_meV_per_GPa": null, "gap_slope_with_log_volume_eV": null, "least_direct_gap_slope_with_log_volume_eV": -3.22, "hydrostatic_bulk_modulus_GPa": 68.8}, "ground_state": {"method": "r²SCAN", "program": "dft", "energy_above_hull_meV_per_atom": 0, "band_gap_eV": 6.76, "magnetic_order": "none"}, "notes_on_the_results": {"notes": ["With 2% less and more volume (steps of 0.02 in ln V), and the shape and atoms relaxed, the pressure changes by +1.42 and −1.33 GPa, which is a bulk modulus of 68.8 GPa. Each 1% of volume changes a by 0.29%, b by 0.30% and c by 0.31%, and the angles too.", "The r²SCAN gap changes by +72 meV when squeezed and by −83 meV when stretched. Those make no single slope, as the top of the valence bands moves to another k-point when stretched. The squeezed side alone gives a dE/d ln V of −3.58 eV and the stretched side −4.16, and neither counts as a result.", "The least direct gap changes by +60 meV when squeezed and by −68 meV when stretched, so its dE/d ln V is −3.22 eV and its dE/dP is 46.8 meV per GPa."]}, "run_times": {"this_property": ["r²SCAN relaxation in a fixed cell, 7 runs (78 atoms, 48 k-points): from 84 s (4 steps) to 4.0 min (5 steps) on 16 vCPUs, summing to 20 min.", "r²SCAN single point with band energies, 3 runs (78 atoms, 12 k-points): from 34 s to 1.7 min (both of those: bands at 33 k-points) on 16 vCPUs, summing to 3.0 min.", "Together these used 6.2 vCPU-hours."]}}